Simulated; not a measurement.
{"formula": "Li6Zr6HCl18", "space_group": "P1", "property": "magnetic ground state among collinear orders", "method": {"name": "r²SCAN", "program": "dft", "known_error": "On insulators without a U in our tests, it told rightly whether a magnet has a net moment or is an antiferromagnet in 124 of 135, missed measured ordered moments by 0.4 μB on average, and gave an order to 9 of 22 that really have none. Its competing phases and elements may have used one too. Put on one zero, their energies agreed within 0.13 meV per atom in nine of ten, but about one magnetic run in fifty ended in another state."}, "notes": ["The moments are spins alone, and a site's is that within a sphere whose radius is about 0.4 of its atom's shortest bond.", "A label such as Zr1 counts that element's sites, in the structure's order."], "caution": "Some of these results are doubtful; see the notes after them.", "structure": {"cell": {"a": 8.899, "b": 9.686, "c": 9.702, "alpha": 110.86, "beta": 107.85, "gamma": 107.77}, "sites": [["Li", "1a", 0, 0, 0], ["Li", "1a", 0.0671, 0.5179, 0.693], ["Li", "1a", 0.2531, 0.372, 0.4439], ["Li", "1a", 0.3321, 0.8987, 0.1466], ["Li", "1a", 0.4472, 0.822, 0.5247], ["Li", "1a", 0.8816, 0.0698, 0.626], ["Zr", "1a", 0.4097, 0.3533, 0.8415], ["Zr", "1a", 0.504, 0.3111, 0.1606], ["Zr", "1a", 0.641, 0.6765, 0.2137], ["Zr", "1a", 0.688, 0.2208, 0.9347], ["Zr", "1a", 0.8284, 0.5843, 0.9829], ["Zr", "1a", 0.9142, 0.5366, 0.2982], ["H", "1a", 0.6702, 0.4378, 0.0778], ["Cl", "1a", 0.0349, 0.7494, 0.8838], ["Cl", "1a", 0.1045, 0.2546, 0.5785], ["Cl", "1a", 0.136, 0.7068, 0.2302], ["Cl", "1a", 0.1928, 0.1841, 0.9122], ["Cl", "1a", 0.2226, 0.635, 0.5644], ["Cl", "1a", 0.2945, 0.1443, 0.2615], ["Cl", "1a", 0.3541, 0.6056, 0.9695], ["Cl", "1a", 0.4063, 0.0852, 0.6575], ["Cl", "1a", 0.4552, 0.5494, 0.3347], ["Cl", "1a", 0.5064, 0.0332, 0.0178], ["Cl", "1a", 0.5617, 0.5028, 0.7143], ["Cl", "1a", 0.5986, 0.9395, 0.3773], ["Cl", "1a", 0.7314, 0.9541, 0.7703], ["Cl", "1a", 0.7666, 0.3929, 0.4319], ["Cl", "1a", 0.8192, 0.8592, 0.1245], ["Cl", "1a", 0.8765, 0.3454, 0.8122], ["Cl", "1a", 0.9206, 0.8065, 0.4879], ["Cl", "1a", 0.9765, 0.2883, 0.1739]], "relaxed_in": "r²SCAN", "starting_structure": "a calculated one from the Materials Project"}, "values": {"magnetic_order": "ferromagnetic", "kind_of_order_is_decided_in_this_method": false, "net_moment_μB_per_formula_unit": 1.0, "magnetisation_T": 0.018, "site_moments_μB": {"Zr1": 0.15, "Zr3": 0.15, "Zr5": 0.13}, "list_of_orders_from_another_structure_or_filling": [{"order": "parallel spins with another filling of the orbitals", "energy_meV_per_magnetic_atom": -32}, {"order": "parallel spins", "energy_meV_per_magnetic_atom": 0}, {"order": "no moments", "energy_meV_per_magnetic_atom": 36}]}, "ground_state": {"method": "r²SCAN", "program": "dft", "energy_above_hull_meV_per_atom": 8}, "notes_on_the_results": {"notes": ["No state with opposed spins was obtained to compare with parallel ones, so the kind of order isn't decided.", "By their coarse meshes of k-points, the list's energies can be several meV off.", "The runs in the list of orders had another structure, spin state or filling of the orbitals than the ground state, so their energies don't measure the coupling of its spins.", "The crystal's relaxation began in space group R-3 with 31 atoms in the primitive cell, and didn't keep that symmetry.", "This is the lowest state found from seven collinear starts. The list's distances and energies, per magnetic atom, are from rougher runs with fewer k-points, on the structure to which parallel spins first relaxed. The lowest of them is this state. In the list, the states at 0 and +36 are metals. The atoms that count as magnetic here are half of the Zr.", "Parallel spins gain 53 meV per magnetic atom by a distortion that changes the crystal's symmetry, to which an opposed start led. No other order was obtained there, so none is compared with it.", "In r²SCAN, a gap as narrow as this crystal's is often half the real one, or less."]}}